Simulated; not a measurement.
{"stack_from_the_bottom_up": "Ru(0001) | Ni2Al3(11-20)", "subject": "The electrical resistance and the adhesion of a clean, sharp join of two conductors, as at the floor of a via in a chip's wiring.", "series": ["Sharp joins with Ru(0001) (what changes is the other conductor, and with it the match of the lattices)", "Sharp joins with Ni2Al3(11-20) (what changes is the other conductor, and with it the match of the lattices)"], "method": {"structure": "Plane-wave PAW r²SCAN in our DFT code, at 0 K, with a smooth cutoff centred on 480 eV and no spin–orbit coupling. The slab has 105 atoms and 69 Å², with vacuum beyond it and a dipole correction. Its crystals share one plane lattice, at which each bulk was relaxed along the normal. Each lead's outer planes keep that bulk's spacing, and the upper ones move as one block. The rest was relaxed with 12 k-points in the plane and 0.2 eV of Gaussian smearing, without spin.", "search": "The learned potentials PET-MAD-XS and PET-MAD proposed forms, in 360 relaxations and short anneals. Those varied each crystal's translation and twin, and the number of each lead's atoms at its face (by whole formula units), which come from or go to its bulk. 2 of 2 independent searches ended within 0.01 J/m² of PET-MAD's lowest. r²SCAN relaxed 6 forms, and the lowest that kept both leads' crystals whole is given. The faces, their terminations and orientation, and the repeat were chosen, and not searched. The interfaces were kept sharp, so mixing and reaction weren't tried.", "resistance": "Landauer transmission at zero bias between two semi-infinite perfect crystals, from plane-wave PAW DFT in our DFT code, in r²SCAN, PBEsol and LAK (the meta-GGA of Lebeda, Aschebrock and Kümmel), all on one structure. The junction's potential comes from a slab of 220 atoms, with about 15 Å or more of each crystal, k-points that span 38 Å or more, a Gaussian smearing of 0.1 eV and no search for lower electronic states. Each crystal's potential comes from a bulk run of its own. The plane waves fade out smoothly around 480 eV in r²SCAN, 360 eV in PBEsol and 570 eV in LAK. The conductance per area, G, is averaged over the electrons' energies at 300 K, with the atoms at rest, and is summed over 72 inequivalent k-points in r²SCAN, on a fixed mesh of 14×10. With G₁ and G₂ the perfect crystals' ballistic conductances, the specific resistance is 1/G − (1/G₁ + 1/G₂)/2, a formula that takes the arriving electrons' directions to be randomised. 1 fΩ m² is 10⁻¹⁵ Ω m².", "adhesion": "The work of adhesion parts two materials. A bare lead is left with a perfect, pure face, for which any atoms come from or go to its bulk. Each half keeps the stack's plane lattice, and was shaken and relaxed by r²SCAN, with no search for reconstructions. The energies are single points with 28 k-points and 0.15 eV of smearing, extrapolated to none, each with a search for lower electronic states, which tries other magnetic orders in r²SCAN only. PBEsol and RPBE use r²SCAN's structures, scaled evenly to their own mean volume of the two leads."}, "checks_and_errors": {"resistance": "This method missed its lab check. On sharp joins of 27 pairs of elemental metals, the main method differed from the resistances measured in cold, mostly sputtered multilayers by a factor of 1.8 on average, with 16 too high, and several off by over threefold. A magnet counted by a quarter of the sum of its two spins' resistances. Without the 4 pairs that mix most in those samples the mean factor was 1.6. Where two pairs' measurements differ by over 75%, it ordered them rightly 83% of the time. Through a layer of h-BN it was many orders of magnitude under the one measurement, whose transferred sheet may not have been in clean contact. We found no usable measurement for a conducting liner, a residue or a compound's join. As a second code, SIESTA with TBtrans repeated 88 of our smaller junctions in PBEsol, on the same structures and by the same formula. Of those, 53 had a liner or residue, and 81 were drawn at random. It gave no result on 2 more. It hadn't finished 2 more. Our DFT code's whole resistance differed from SIESTA's by a median 1.9%, and by at most 17%.", "adhesion": "Works of adhesion missed our lab check, on 12 similar pairs, nearly all with Cu. Clean cells at 0 K differed from the measurements, most of which were made hot, by 99% of their size on average (10 too high).", "our_tests_of_these_stacks": "In 12 stacks, longer leads with refined k-points moved the resistance by under 4%, but by 9% through graphene. In eight, denser k-points moved the work by under 1%. Relaxing 4 Å more of each lead moved the work by up to 3%, and the resistance by up to 4% in six joins and by 5, 9 and 21% through three crystalline films. In 12 joins drawn at random, a search of twice the effort from another seed found a form over 0.01 J/m² lower once, by 0.02 J/m². Another orientation can change both values far more. ", "limits": "A real join is often rough, mixed or contaminated. A small repeat has no widely spaced misfit dislocations, and fixes the crystals' orientation and strain."}, "layers_in_r²SCAN": {"lower Ru": {"crystal": "hcp", "surface_cells": 11, "principal_strains_in_the_plane_percent": [0.7, -2.2], "strain_along_the_normal_percent": 0.4}, "upper Ni2Al3": {"crystal": "D513", "surface_cells": 2, "principal_strains_in_the_plane_percent": [2.3, -0.7], "strain_along_the_normal_percent": -0.5, "least_angle_between_its_closest_rows_and_those_of_the_crystal_below_deg": 2}, "atoms_added_to_the_lower_and_the_upper_lead's_perfect_face": [0, 0]}, "resistance": {"by_method": {"r²SCAN": {"specific_resistance_fOhm_m2": 2.49, "conductance_per_fOhm_m2": 0.2716, "perfect_crystal's_ballistic_conductance_per_fOhm_m2": {"lower Ru": 1.7, "upper Ni2Al3": 0.555}, "percent_of_channels_reflected": {"lower Ru": 84.1, "upper Ni2Al3": 51.1}, "percent_that_must_reflect_for_want_of_a_channel_at_the_same_wavevector_of_this_cell": {"lower Ru": 67.0, "upper Ni2Al3": 0.0}, "change_in_the_resistance_on_every_other_k_point_percent": 2.1}, "PBEsol": {"specific_resistance_fOhm_m2": 2.38, "conductance_per_fOhm_m2": 0.2831, "perfect_crystal's_ballistic_conductance_per_fOhm_m2": {"lower Ru": 1.7, "upper Ni2Al3": 0.583}, "percent_of_channels_reflected": {"lower Ru": 83.3, "upper Ni2Al3": 51.4}, "percent_that_must_reflect_for_want_of_a_channel_at_the_same_wavevector_of_this_cell": {"lower Ru": 66.0, "upper Ni2Al3": 0.0}, "change_in_the_resistance_on_every_other_k_point_percent": 1.2}, "LAK": {"specific_resistance_fOhm_m2": 2.54, "conductance_per_fOhm_m2": 0.2664, "perfect_crystal's_ballistic_conductance_per_fOhm_m2": {"lower Ru": 1.71, "upper Ni2Al3": 0.541}, "percent_of_channels_reflected": {"lower Ru": 84.4, "upper Ni2Al3": 50.8}, "percent_that_must_reflect_for_want_of_a_channel_at_the_same_wavevector_of_this_cell": {"lower Ru": 68.0, "upper Ni2Al3": 0.0}, "change_in_the_resistance_on_every_other_k_point_percent": 2.0}}, "range_across_methods_as_percent_of_their_mean": 6.5, "what_it_adds_to_a_via_of_10_by_10_nm_in_r²SCAN_ohm": 24.9, "specific_resistance_if_the_join_scattered_every_electron_at_random_from_r²SCAN's_leads_fOhm_m2": 1.19}, "adhesion": {"lower Ru | upper Ni2Al3": {"work_of_adhesion_J_m2": {"r²SCAN": 4.0, "PBEsol": 4.19, "RPBE": 3.33}, "work_functions_of_the_parted_faces_in_r²SCAN_eV": {"lower half": 4.99, "upper half": 4.79}}}, "the_last_work_in_two_codes_by_r²SCAN_on_the_relaxation's_k_points_J_m2": {"VASP": 4.03, "our DFT code": 4.02}, "other_low_forms": [{"r²SCAN_energy_over_the_given_form_J_m2": 0.018, "r²SCAN_specific_resistance_fOhm_m2": 2.52}], "with_copper_for_comparison": {"Cu(111) | Ru(0001)": {"specific_resistance_fOhm_m2": {"r²SCAN": 1.05, "PBEsol": 1.06, "LAK": 1.04}, "work_of_adhesion_J_m2": {"r²SCAN": 3.33, "PBEsol": 3.56, "RPBE": 2.57}}, "Cu(111) | Ni2Al3(11-20)": {"specific_resistance_fOhm_m2": {"r²SCAN": 0.755, "PBEsol": 0.704, "LAK": 0.793}, "work_of_adhesion_J_m2": {"r²SCAN": 2.99, "PBEsol": 3.12, "RPBE": 2.28}}}, "bonds_and_charges_in_r²SCAN": {"lower Ru | upper Ni2Al3": {"spacing_of_the_two_first_layers_A": 2.17, "their_ranges_of_heights_A": [0.15, 0.1], "pairs_of_the_two_materials": {"Ru-Al": {"shortest_A": 2.52, "within_3.19_A": {"per_nm2": 26.2, "mean_A": 2.69}}, "Ru-Ni": {"shortest_A": 2.49, "within_3.3_A": {"per_nm2": 17.5, "mean_A": 2.68}}}, "atoms_at_the_interface": {"lower Ru": {"Ru": {"atoms": 11, "mean_bader_charge_e": -0.37}}, "upper Ni2Al3": {"Al": {"atoms": 6, "mean_bader_charge_e": 1.84}, "Ni": {"atoms": 4, "mean_bader_charge_e": -1.73}}}}, "the leads' deeper relaxed planes": {"lower Ru": {"Ru": {"atoms": 22, "mean_bader_charge_e": 0.01}}, "upper Ni2Al3": {"Al": {"atoms": 12, "mean_bader_charge_e": 1.8}, "Ni": {"atoms": 8, "mean_bader_charge_e": -2.73}}}, "net_bader_charge_e_per_nm2": {"lower Ru": -5.7, "upper Ni2Al3": 5.7}}, "structure": {"about": "The relaxed slab. Its first 22 atoms and its next 20 are perfect crystal, which the lower and the upper lead continue.", "cell_A": [[7.0465, 0.0, 0.0], [0.2555, 9.7354, 0.0], [0.0, 0.0, 32.0]], "atoms_A": [["Ru", 0.005, -0.002, 8.64], ["Ru", 6.481, 2.653, 8.64], ["Ru", 5.91, 5.308, 8.64], ["Ru", 5.339, 7.963, 8.64], ["Ru", 4.513, 0.883, 8.64], ["Ru", 3.942, 3.538, 8.64], ["Ru", 3.371, 6.193, 8.64], ["Ru", 2.8, 8.848, 8.64], ["Ru", 1.973, 1.768, 8.64], ["Ru", 1.403, 4.423, 8.64], ["Ru", 0.832, 7.078, 8.64], ["Ru", 1.287, 8.558, 6.5], ["Ru", 0.461, 1.477, 6.5], ["Ru", 6.936, 4.133, 6.5], ["Ru", 6.365, 6.788, 6.5], ["Ru", 5.794, 9.443, 6.5], ["Ru", 4.968, 2.362, 6.5], ["Ru", 4.397, 5.018, 6.5], ["Ru", 3.826, 7.673, 6.5], ["Ru", 3.0, 0.592, 6.5], ["Ru", 2.429, 3.248, 6.5], ["Ru", 1.858, 5.903, 6.5], ["Al", 6.411, 9.222, 23.162], ["Al", 6.284, 4.354, 23.162], ["Al", 1.51, 1.198, 23.162], ["Al", 1.638, 6.066, 23.162], ["Al", 3.883, 2.643, 23.162], ["Al", 4.011, 7.51, 23.162], ["Ni", 1.569, 3.644, 23.162], ["Ni", 1.696, 8.511, 23.162], ["Ni", 3.825, 0.197, 23.162], ["Ni", 3.952, 5.065, 23.162], ["Al", 2.888, 9.222, 25.155], ["Al", 2.76, 4.354, 25.155], ["Al", 5.033, 1.198, 25.155], ["Al", 5.161, 6.066, 25.155], ["Al", 0.36, 2.643, 25.155], ["Al", 0.488, 7.51, 25.155], ["Ni", 5.092, 3.644, 25.155], ["Ni", 5.22, 8.511, 25.155], ["Ni", 0.301, 0.197, 25.155], ["Ni", 0.429, 5.065, 25.155], ["Ru", 1.307, 8.594, 15.032], ["Ru", 0.467, 1.465, 14.971], ["Ru", 6.869, 4.131, 15.017], ["Ru", 6.339, 6.795, 15.122], ["Ru", 5.823, 9.472, 15.009], ["Ru", 4.955, 2.411, 14.985], ["Ru", 4.345, 4.993, 15.029], ["Ru", 3.822, 7.664, 15.071], ["Ru", 3.02, 0.647, 15.002], ["Ru", 2.379, 3.224, 15.008], ["Ru", 1.823, 5.917, 15.075], ["Ru", 0.26, 9.716, 12.876], ["Ru", 6.478, 2.647, 12.898], ["Ru", 5.896, 5.315, 12.939], ["Ru", 5.332, 7.962, 12.946], ["Ru", 4.52, 0.87, 12.904], ["Ru", 3.922, 3.534, 12.904], ["Ru", 3.354, 6.205, 12.943], ["Ru", 2.81, 8.842, 12.95], ["Ru", 1.969, 1.759, 12.893], ["Ru", 1.394, 4.433, 12.954], ["Ru", 0.821, 7.074, 12.951], ["Ru", 1.296, 8.545, 10.784], ["Ru", 0.459, 1.475, 10.771], ["Ru", 6.933, 4.139, 10.79], ["Ru", 6.363, 6.787, 10.792], ["Ru", 5.791, 9.435, 10.77], ["Ru", 4.965, 2.364, 10.778], ["Ru", 4.388, 5.023, 10.791], ["Ru", 3.825, 7.67, 10.792], ["Ru", 3.002, 0.588, 10.77], ["Ru", 2.417, 3.253, 10.782], ["Ru", 1.852, 5.907, 10.796], ["Al", 2.857, 9.08, 17.147], ["Al", 2.795, 4.491, 17.164], ["Al", 4.942, 1.162, 17.176], ["Al", 5.096, 6.071, 17.25], ["Al", 0.435, 2.676, 17.181], ["Al", 0.569, 7.498, 17.239], ["Ni", 5.156, 3.664, 17.195], ["Ni", 5.235, 8.436, 17.206], ["Ni", 0.228, 0.182, 17.175], ["Ni", 0.423, 5.134, 17.22], ["Al", 6.397, 9.229, 19.187], ["Al", 6.3, 4.346, 19.194], ["Al", 1.494, 1.189, 19.154], ["Al", 1.651, 6.065, 19.226], ["Al", 3.894, 2.65, 19.161], ["Al", 4.002, 7.512, 19.222], ["Ni", 1.585, 3.648, 19.156], ["Ni", 1.687, 8.517, 19.192], ["Ni", 3.806, 0.191, 19.148], ["Ni", 3.966, 5.06, 19.2], ["Al", 2.886, 9.237, 21.175], ["Al", 2.764, 4.34, 21.178], ["Al", 5.032, 1.2, 21.164], ["Al", 5.169, 6.063, 21.183], ["Al", 0.362, 2.638, 21.166], ["Al", 0.479, 7.514, 21.18], ["Ni", 5.094, 3.638, 21.178], ["Ni", 5.213, 8.512, 21.185], ["Ni", 0.3, 0.201, 21.175], ["Ni", 0.437, 5.064, 21.186]]}, "run_times": ["r²SCAN relaxation of a bulk crystal, in our DFT code (2 atoms): 8 s on 8 vCPUs (AMD EPYC).", "r²SCAN relaxation of a bulk crystal, in our DFT code (5 atoms): 31 s on 16 vCPUs (AMD EPYC).", "r²SCAN relaxation of the bulk crystals on their common plane lattice, in our DFT code (5 atoms): 56 s on 16 vCPUs (AMD EPYC).", "search for the stack's forms with the learned potentials PET-MAD-XS and PET-MAD, 2 runs (105 atoms): 493 to 498 s each on 16 vCPUs (AMD EPYC).", "r²SCAN relaxation of the stack, in our DFT code, 6 runs (99 to 105 atoms): 203 to 1,448 s each on 16 vCPUs (AMD EPYC, Intel Xeon).", "r²SCAN single point of a strained bulk crystal, in our DFT code, 2 runs (2 to 5 atoms): 32 to 114 s each on 16 vCPUs (AMD EPYC).", "r²SCAN single point, in our DFT code, 4 runs (50 to 105 atoms): 405 to 2,405 s each on 16 vCPUs (AMD EPYC, Intel Xeon, Intel Xeon 6975P-C).", "r²SCAN relaxation of one of the parted halves, in our DFT code, 2 runs (50 to 55 atoms): 36 to 112 s each on 16 vCPUs (AMD EPYC).", "PBEsol relaxation of a bulk crystal, in our DFT code, 2 runs (2 to 5 atoms): 10 to 36 s each on 16 vCPUs (AMD EPYC, Intel Xeon).", "PBEsol single point, in our DFT code, 3 runs (50 to 105 atoms): 119 to 782 s each on 16 vCPUs (AMD EPYC, Intel Xeon, Intel Xeon 6975P-C).", "RPBE relaxation of a bulk crystal, in our DFT code, 2 runs (2 to 5 atoms): 13 to 56 s each on 16 vCPUs (AMD EPYC, Intel Xeon).", "RPBE single point, in our DFT code, 3 runs (50 to 105 atoms): 128 to 1,019 s each on 16 vCPUs (AMD EPYC).", "r²SCAN transmission in our DFT code, 2 runs (220 atoms): 1,945 to 2,249 s each on 32 vCPUs (AMD EPYC).", "PBEsol transmission in our DFT code (220 atoms): 1,551 s on 32 vCPUs (Intel Xeon).", "LAK transmission in our DFT code (220 atoms): 5,018 s on 32 vCPUs (Intel Xeon)."]}